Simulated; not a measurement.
{"formula": "RbZnBe3F9", "space_group": "P-6c2", "property": "electronic permittivity and Born charges", "method": {"name": "HSE06 perturbation theory, with the ions held, on the structure from r²SCAN", "program": "dft", "known_error": "In our tests of HSE06 on 19 crystals without moments, the electronic permittivity was typically 2% from the measured one, and at worst 35% too low."}, "notes": ["The indices and the reflectance, at normal incidence, hold well below the gap and above the vibrations, and the polarisability is by Clausius and Mossotti's relation. A single permittivity is a mean over directions, and the single index and the reflectance follow from the mean electronic permittivity. The principal indices are listed lowest first, and the birefringence is their spread.", "Tensors have x along a and y in the plane of a and b, and a Born tensor is that of the atom at its site's listed position, with a row for each direction of the field. An element's sites are numbered in the structure's order.", "The structure's stability wasn't tested in HSE06.", "The remaining notes are on the crystal's structure and ground state.", "The gap of a halide in r²SCAN is typically 25 to 35% too narrow, by our tests."], "values": {"electronic_permittivity": 1.85, "refractive_index": 1.36, "principal_refractive_indices": [1.355, 1.361, 1.361], "birefringence": 0.007, "reflectance_below_the_gap": 0.023, "electronic_polarisability_Å3_per_formula_unit": 9.81, "electronic_permittivity_tensor": [[1.85, 0, 0], [0, 1.85, 0], [0, 0, 1.83]], "born_charges_e": [{"site": "Rb", "mean": 1.22, "tensor": [[1.29, 0, 0], [0, 1.29, 0], [0, 0, 1.08]]}, {"site": "Zn", "mean": 2.21, "tensor": [[2.17, 0, 0], [0, 2.17, 0], [0, 0, 2.3]]}, {"site": "Be", "mean": 1.86, "tensor": [[1.73, 0.02, 0], [0.11, 1.97, 0], [0, 0, 1.86]]}, {"site": "F1", "mean": -0.97, "tensor": [[-0.82, 0.18, 0], [0.15, -1.45, 0], [0, 0, -0.64]]}, {"site": "F2", "mean": -1.01, "tensor": [[-0.92, -0.11, 0.35], [-0.14, -0.95, 0.17], [0.35, 0.15, -1.17]]}]}, "structure": {"cell": {"a": 6.675, "c": 9.674}, "sites": [["Rb", "2a", 0, 0, 0], ["Zn", "2c", "1/3", "2/3", 0], ["Be", "6k", 0.4561, 0.0559, 0.25], ["F", "6k", 0.4249, 0.2766, 0.25], ["F", "12l", 0.0817, 0.4213, 0.1192]], "relaxed_in": "r²SCAN", "starting_structure": "a calculated one from the Materials Project"}, "ground_state": {"method": "r²SCAN", "program": "dft", "energy_above_hull_meV_per_atom": 0, "magnetic_order": "none"}, "run_times": {"this_property": ["HSE06 single point (28 atoms, 18 k-points): 43 s on 16 vCPUs (Intel Xeon).", "HSE06 DFPT permittivity and Born charges with their ground state (28 atoms, 18 k-points, further k-points of its own for the field's response): 82 s on 32 vCPUs (Intel Xeon).", "Together these used 55 vCPU-minutes."]}}